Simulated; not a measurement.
{"material": "amorphous SiO₂/largely crystalline HfO₂ with an oxide layer of 50% Ta and 50% W, at 3.6×10¹⁴ cations/cm²", "family": "thinner and thicker dipole layers between amorphous silica and largely crystalline hafnia", "design": {"dopant": "W", "codopant": "Ta", "share": 50, "cations": 4}, "added_cations_1e14_per_cm2": {"Ta": 1.81, "W": 1.81}, "method": "Learned potentials made this structure. NEP89 quenched the two films, and PET-MAD relaxed them, and then, with every mass set to 25 u, melted the middle of the stack at 5000 K, held it at 3200 K for 4.5 ps, cooled it to 1400 K in 9 ps and then to 100 K, and relaxed it. r²SCAN at 500 eV (PAW, Γ point, dipole correction) then relaxed it for up to 12 steps, towards 0.12 eV/Å. Atoms tagged 0 stayed where the potentials put them, and those tagged 2 moved as one body. The undoped stacks' and crystalline oxides' values were calculated beforehand in the DFT code, with the same PAW files. A threshold shift is the vacuum step of a blank, which is the same stack with a layer of HfO₂, less this stack's. The blank's layer has as many cations as this one. What HSE06 adds to the blank is taken from a blank with eight. No cell was tested for whether bonds still join the silica to the hafnia.", "check_against_measurements": "At this dose the method failed its check. With La, Al and Y, mean shifts from the blank were 0.165 V off, where predicting no shift gives 0.166, though the three came out in the measured order. From the stack with no layer, which wasn't the check's zero, they were 0.05 V off. The measured values were interpolated or scaled from other doses, and the other elements and quantities are unchecked at this one. Measured with Ta alone, in other stacks: about +0.1 V from a cap of unknown dose (Sato et al., VLSI Symposium 2008). No measured shift was compared for W.", "limits": "There is no silicon channel, gate metal or fixed charge, and the layer was put at the interface by hand. The potentials have no explicit long-range electrostatics. PET-MAD's energies favour large dipoles more than r²SCAN's do, so it probably exaggerates differences between layers. The slab's free faces can set its gap. The melt's height is fixed by an assumed volume for each oxide, which the added thickness mostly repeats.", "note": "This is one small glass. Its step scatters from glass to glass by 0.6 to 1.2 V, depending on the layer, so only the mean of many is a prediction. A state's shares are as the DFT code divides it among the atoms, and another division would give other shares.", "zero_of_the_shifts": "The blank only adds HfO₂ to HfO₂, which should shift nothing, yet its vacuum step lies 0.21 ± 0.05 V from that of the stack with no layer, for an unknown cause. So the zero of these shifts is unsure by about that much, and those from the blank were mostly more negative than the measured ones. This layer's mean shift is negative from the blank and positive from the stack with no layer, so the calculation doesn't show which way it moves a threshold.", "threshold_shift_of_all_cells_V": {"mean": -0.165, "standard_error": 0.078, "cells": 126, "mean_from_the_stack_with_no_layer": 0.047}, "r2SCAN": {"vacuum_step_hafnia_less_silica_eV": -2.36, "slab_gap_eV": 3.16, "highest_filled_state_shares": {"O": 0.94, "Si": 0.01, "Hf": 0.02, "Ta": 0.03, "W": 0.0}, "lowest_empty_state_shares": {"O": 0.4, "Si": 0.01, "Hf": 0.03, "Ta": 0.0, "W": 0.55}, "threshold_shift_V": 0.491, "largest_force_left_eV_per_angstrom": 0.084, "dopants": {"Ta": {"effective_coordination_number": 4.6, "oxygen_bond_angstrom": 1.928, "share_of_its_oxygens_on_Si": 0.18, "share_of_its_oxygens_on_Hf": 0.82}, "W": {"effective_coordination_number": 5.78, "oxygen_bond_angstrom": 1.899, "share_of_its_oxygens_on_Si": 0.36, "share_of_its_oxygens_on_Hf": 0.45}}, "Si_O_Si_bridges": 45, "oxygens_on_one_Si": 6, "O_O_bonds": 0}, "structure_from_the_learned_potentials": {"cell_angstrom": [10.5, 10.5, 29.0], "elements": "O O O O Si O O Si Si Si O O Si O O O O Si Si O O O O O Si Si O Si O O O O O Si Si Si O Si Si Si Si O O O O O O Si O O O O O O O O O O Si Si Si O O Si O O Si O O O Si O O O Hf O O Hf O O O Hf O O Hf O Hf Hf O O O O Hf Hf Hf O O O Hf Hf O O O O O O O Hf Hf Hf Hf O O Hf Hf O O O O Hf O O Hf Hf O Hf O Hf O O O Hf O O O O O O Hf O O O O O O O O O Ta O O O W O O O Ta W O", "tags": "010010111110011101101110100110101000000001110010011010100001000001101110212112121222212221121112211222222211111112221111121121121212121222221211111111111111111", "positions_angstrom": [[6.782, 2.084, 7.739], [9.556, 6.251, 10.618], [2.41, 1.189, 8.536], [6.141, 0.869, 5.499], [1.57, 5.126, 12.353], [6.708, 7.78, 6.768], [8.812, 6.761, 13.892], [10.351, 2.041, 11.165], [10.481, 5.037, 10.023], [6.809, 8.897, 12.18], [6.42, 6.069, 15.603], [4.824, 8.987, 5.62], [7.979, 6.825, 7.186], [5.034, 2.409, 12.186], [4.564, 6.234, 10.089], [1.408, 5.383, 10.769], [10.348, 5.186, 8.421], [2.372, 0.511, 10.015], [8.326, 7.183, 10.118], [9.706, 1.882, 8.142], [1.333, 1.426, 10.891], [0.878, 6.583, 17.955], [7.06, 6.199, 10.333], [5.014, 4.557, 7.936], [5.166, 0.997, 11.337], [10.426, 5.354, 6.806], [1.465, 5.712, 6.354], [9.271, 2.276, 14.116], [2.023, 9.452, 9.642], [2.702, 5.34, 8.632], [10.12, 3.488, 10.424], [10.083, 3.88, 6.249], [8.027, 1.243, 14.346], [9.359, 0.531, 8.976], [7.016, 2.098, 6.126], [4.957, 0.007, 6.228], [5.346, 5.989, 5.678], [6.513, 0.741, 8.596], [1.21, 9.049, 8.26], [5.143, 7.518, 6.287], [9.977, 2.309, 6.595], [8.032, 8.458, 11.142], [9.957, 1.88, 12.725], [8.79, 3.867, 14.12], [9.336, 6.486, 6.31], [7.905, 10.429, 8.615], [3.718, 0.472, 10.874], [2.366, 6.455, 7.505], [0.948, 1.643, 6.26], [4.442, 0.533, 13.669], [5.966, 1.369, 9.966], [7.331, 5.355, 7.375], [1.022, 6.344, 13.343], [8.602, 1.874, 5.786], [3.996, 3.698, 10.295], [1.222, 7.476, 8.05], [6.362, 3.542, 5.726], [3.753, 7.246, 7.151], [2.174, 0.802, 6.94], [5.719, 6.298, 11.221], [5.979, 4.816, 6.656], [10.334, 9.829, 8.535], [5.356, 10.391, 7.825], [4.13, 4.898, 9.253], [1.809, 9.721, 6.912], [5.756, 7.653, 12.109], [4.362, 3.838, 11.883], [3.577, 0.885, 6.12], [9.338, 0.958, 10.509], [5.474, 4.996, 12.163], [7.39, 10.368, 14.884], [8.545, 7.534, 8.506], [7.728, 5.505, 21.674], [7.188, 9.158, 13.78], [2.476, 6.624, 21.971], [2.506, 6.776, 19.89], [2.393, 4.079, 19.477], [9.478, 1.373, 21.972], [9.522, 6.73, 19.839], [7.726, 8.031, 21.482], [7.42, 3.559, 17.639], [4.226, 4.04, 23.071], [4.218, 2.784, 21.488], [5.976, 7.997, 23.434], [2.476, 1.375, 21.972], [9.662, 1.564, 19.815], [5.978, 6.623, 21.966], [4.225, 9.29, 23.069], [2.479, 5.19, 23.501], [0.544, 9.876, 17.745], [4.553, 9.897, 18.741], [0.723, 8.031, 21.485], [7.719, 7.713, 19.303], [2.621, 0.221, 18.059], [4.095, 2.923, 19.378], [5.979, 5.189, 23.494], [0.724, 2.781, 21.49], [5.896, 7.091, 19.881], [5.999, 0.489, 17.956], [5.977, 1.373, 21.971], [9.477, 2.746, 23.442], [2.474, 7.997, 23.44], [5.976, 10.437, 23.497], [2.477, 10.439, 23.498], [4.226, 0.258, 21.678], [7.726, 2.781, 21.486], [4.741, 4.513, 18.346], [5.946, 4.451, 16.697], [8.008, 2.645, 19.308], [0.712, 2.866, 19.337], [4.127, 8.042, 19.369], [3.908, 7.064, 17.681], [8.393, 9.52, 15.872], [0.726, 9.286, 23.069], [7.727, 9.285, 23.067], [9.477, 10.436, 23.499], [9.408, 4.094, 19.544], [2.757, 4.204, 16.637], [7.596, 6.204, 17.902], [7.99, 7.179, 15.818], [9.307, 9.285, 19.56], [7.727, 0.256, 21.68], [9.574, 5.531, 18.069], [2.683, 5.607, 18.103], [9.476, 7.994, 23.437], [0.631, 8.146, 19.296], [2.316, 9.205, 19.388], [7.728, 4.039, 23.067], [6.054, 1.807, 19.69], [9.476, 5.188, 23.496], [2.522, 2.203, 15.004], [0.727, 4.038, 23.074], [2.476, 1.544, 19.812], [5.975, 2.748, 23.439], [5.263, 2.986, 15.551], [0.727, 0.254, 21.679], [0.729, 5.503, 21.68], [2.475, 2.748, 23.444], [9.478, 6.622, 21.967], [4.218, 8.033, 21.484], [8.06, 1.019, 17.906], [4.226, 5.507, 21.679], [7.033, 9.242, 18.225], [3.29, 10.424, 16.227], [1.401, 1.855, 17.559], [9.195, 7.93, 17.499], [6.096, 0.275, 15.857], [0.327, 3.963, 17.604], [9.16, 9.901, 17.755], [6.15, 10.296, 11.807], [4.266, 1.718, 17.775], [10.312, 2.17, 15.358], [9.969, 5.367, 14.096], [0.235, 4.249, 12.719], [0.805, 4.58, 15.159], [2.985, 4.366, 12.641], [4.27, 1.268, 15.235], [1.383, 3.096, 16.082], [9.369, 5.725, 15.987]]}, "structure_after_r2SCAN": {"cell_angstrom": [10.5, 10.5, 29.0], "elements": "O O O O Si O O Si Si Si O O Si O O O O Si Si O O O O O Si Si O Si O O O O O Si Si Si O Si Si Si Si O O O O O O Si O O O O O O O O O O Si Si Si O O Si O O Si O O O Si O O O Hf O O Hf O O O Hf O O Hf O Hf Hf O O O O Hf Hf Hf O O O Hf Hf O O O O O O O Hf Hf Hf Hf O O Hf Hf O O O O Hf O O Hf Hf O Hf O Hf O O O Hf O O O O O O Hf O O O O O O O O O Ta O O O W O O O Ta W O", "tags": "010010111110011101101110100110101000000001110010011010100001000001101110212112121222212221121112211222222211111112221111121121121212121222221211111111111111111", "positions_angstrom": [[6.782, 2.084, 7.739], [9.627, 6.18, 10.622], [2.41, 1.189, 8.536], [6.141, 0.869, 5.499], [1.738, 4.806, 12.344], [6.708, 7.78, 6.768], [9.143, 6.136, 14.187], [10.424, 1.954, 11.222], [10.507, 4.943, 10.028], [6.943, 8.731, 12.174], [6.891, 5.382, 15.887], [4.824, 8.987, 5.62], [7.979, 6.825, 7.186], [5.074, 2.191, 12.208], [4.594, 6.174, 10.156], [1.444, 5.197, 10.813], [10.348, 5.186, 8.421], [2.424, 0.476, 10.003], [8.4, 7.097, 10.091], [9.706, 1.882, 8.142], [1.425, 1.412, 10.894], [1.439, 5.826, 18.171], [7.125, 6.114, 10.25], [5.014, 4.557, 7.936], [5.255, 0.819, 11.315], [10.426, 5.354, 6.806], [1.465, 5.712, 6.354], [9.7, 1.724, 14.277], [2.04, 9.431, 9.63], [2.702, 5.34, 8.632], [10.105, 3.414, 10.492], [10.083, 3.88, 6.249], [8.543, 0.674, 14.694], [9.359, 0.531, 8.976], [7.016, 2.098, 6.126], [4.957, 0.007, 6.228], [5.346, 5.989, 5.678], [6.513, 0.741, 8.596], [1.21, 9.049, 8.26], [5.143, 7.518, 6.287], [9.977, 2.309, 6.595], [8.15, 8.346, 11.125], [10.106, 1.487, 12.758], [9.215, 3.297, 14.406], [9.336, 6.486, 6.31], [7.905, 10.429, 8.615], [3.784, 0.35, 10.851], [2.366, 6.455, 7.505], [0.948, 1.643, 6.26], [5.029, 0.136, 13.83], [6.028, 1.332, 9.992], [7.331, 5.355, 7.375], [1.249, 5.89, 13.501], [8.602, 1.874, 5.786], [4.089, 3.62, 10.233], [1.222, 7.476, 8.05], [6.362, 3.542, 5.726], [3.753, 7.246, 7.151], [2.174, 0.802, 6.94], [5.833, 6.153, 11.204], [5.979, 4.816, 6.656], [10.334, 9.829, 8.535], [5.356, 10.391, 7.825], [4.13, 4.898, 9.253], [1.809, 9.721, 6.912], [5.918, 7.458, 12.161], [4.524, 3.649, 11.808], [3.577, 0.885, 6.12], [9.39, 0.924, 10.513], [5.671, 4.779, 12.059], [7.857, 9.766, 15.037], [8.545, 7.534, 8.506], [8.327, 4.678, 21.866], [7.484, 8.922, 13.715], [3.075, 5.798, 22.163], [3.096, 5.986, 20.096], [2.955, 3.269, 19.655], [10.077, 0.546, 22.164], [10.1, 5.953, 20.03], [8.325, 7.205, 21.674], [7.989, 2.799, 17.886], [4.825, 3.214, 23.263], [4.817, 1.957, 21.68], [6.576, 7.17, 23.626], [3.075, 0.549, 22.164], [10.262, 0.762, 20.003], [6.577, 5.796, 22.158], [4.825, 8.463, 23.26], [3.078, 4.364, 23.692], [1.096, 9.122, 17.86], [5.099, 9.07, 18.809], [1.322, 7.204, 21.676], [8.293, 6.952, 19.515], [3.163, -0.546, 18.167], [4.661, 2.105, 19.581], [6.579, 4.362, 23.686], [1.324, 1.955, 21.681], [6.48, 6.319, 20.084], [6.556, -0.294, 18.136], [6.577, 0.546, 22.162], [10.076, 1.919, 23.634], [3.073, 7.171, 23.632], [6.576, 9.61, 23.689], [3.077, 9.612, 23.69], [4.825, -0.568, 21.87], [8.325, 1.954, 21.678], [5.28, 3.726, 18.602], [6.52, 3.762, 16.989], [8.6, 1.837, 19.501], [1.297, 2.064, 19.489], [4.699, 7.255, 19.549], [4.502, 6.252, 17.891], [8.804, 8.763, 15.964], [1.326, 8.46, 23.261], [8.326, 8.459, 23.259], [10.077, 9.609, 23.691], [10.008, 3.288, 19.734], [3.282, 3.556, 16.751], [8.154, 5.424, 18.151], [8.449, 6.486, 16.099], [9.904, 8.523, 19.723], [8.326, -0.57, 21.872], [10.137, 4.761, 18.268], [3.244, 4.82, 18.302], [10.075, 7.168, 23.629], [1.212, 7.374, 19.503], [2.883, 8.42, 19.533], [8.328, 3.212, 23.259], [6.633, 0.98, 19.892], [10.075, 4.362, 23.688], [3.064, 1.573, 15.153], [1.326, 3.211, 23.265], [3.053, 0.732, 19.988], [6.575, 1.922, 23.63], [5.821, 2.335, 15.841], [1.326, -0.572, 21.871], [1.328, 4.676, 21.872], [3.075, 1.921, 23.636], [10.078, 5.795, 22.159], [4.817, 7.206, 21.676], [8.633, 0.236, 18.089], [4.825, 4.68, 21.871], [7.61, 8.464, 18.41], [3.825, 9.741, 16.347], [1.995, 1.137, 17.681], [9.733, 7.181, 17.673], [6.596, -0.394, 16.068], [0.89, 3.22, 17.763], [9.721, 9.117, 17.899], [6.218, 10.072, 11.702], [4.837, 0.943, 17.967], [10.878, 1.54, 15.395], [10.383, 4.795, 14.318], [0.53, 3.787, 12.785], [1.31, 3.923, 15.238], [3.191, 4.168, 12.61], [4.799, 0.678, 15.452], [1.89, 2.454, 16.195], [9.915, 5.085, 16.218]]}, "run_times": ["melt and quench of 2 cells with the learned potential PET-MAD, 64 runs (159 atoms): 2,509 to 5,052 s each on 4 vCPUs (AMD EPYC, Intel Xeon).", "r²SCAN relaxation, 128 runs (159 atoms): 104 to 680 s each on 16 vCPUs (AMD EPYC, Intel Xeon).", "HSE06 single point, 4 runs (159 atoms): 399 to 726 s each on 16 vCPUs (AMD EPYC)."]}